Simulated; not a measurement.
{"formula": "Fe11Si", "space_group": "Cmmm", "property": "magnetic ground state among collinear orders", "method": {"name": "r²SCAN", "program": "dft", "known_error": "On metals of V to Ni other than oxides and halides in our tests, it told rightly whether a magnet has a net moment or is an antiferromagnet in 82 of 96, made strong magnets' net moments 14% too large on average, and gave moments to 13 of 22 that have no magnetic order. Its competing phases and elements may have used one too. Put on one zero, their energies agreed within 0.13 meV per atom in nine of ten, but about one magnetic run in fifty ended in another state."}, "notes": ["The moments are spins alone, and a site's is that within a sphere whose radius is about 0.4 of its atom's shortest bond.", "A label such as Fe1 counts that element's sites, in the structure's order.", "Moments that are too large can reverse the polarisation's sign, as they do in iron.", "r²SCAN puts the magnetic metals Cr, Fe and Co too low in energy beside many of their compounds, so one that has been made can seem unstable, most of all where that element is among its competing phases.", "In our tests r²SCAN made most magnetic metals' net moments too large, a few by over half. A weak moment can be several times too large, and even a large one may not be real."], "caution": "Some of these results are doubtful; see the notes after them.", "structure": {"cell": {"a": 4.028, "b": 12.113, "c": 5.697}, "sites": [["Fe", "2a", 0, 0, 0], ["Fe", "4i", 0, 0.3336, 0], ["Fe", "4j", 0, 0.336, 0.5], ["Fe", "4l", 0, 0.5, 0.2474], ["Fe", "8n", 0, 0.167, 0.2514], ["Si", "2d", 0, 0, 0.5]], "relaxed_in": "r²SCAN", "starting_structure": "a guess, made by putting other elements into another crystal's structure, and relaxing or resizing it with learned potentials"}, "values": {"magnetic_order": "ferromagnetic", "kind_of_order_is_decided_in_this_method": true, "net_moment_μB_per_formula_unit": 28.01, "magnetisation_T": 2.35, "site_moments_μB": {"Fe1": 2.66, "Fe2": 2.81, "Fe3": 2.68, "Fe4": 2.58, "Fe5": 2.69, "Si": -0.13}, "spin_polarisation_at_fermi_level_percent": -51, "list_of_orders": [{"order": "parallel spins", "energy_meV_per_magnetic_atom": 0}, {"order": "spins opposed in half of the Fe3–Fe4 pairs at 2.45 Å, none of the Fe1–Fe4 pairs at 2.46 Å and none of the Fe2–Fe5 pairs at 2.47 Å", "energy_meV_per_magnetic_atom": 104}, {"order": "spins opposed in none of the Fe3–Fe4 pairs at 2.45 Å, all of the Fe1–Fe4 pairs at 2.46 Å and none of the Fe2–Fe5 pairs at 2.47 Å", "energy_meV_per_magnetic_atom": 124}, {"order": "spins opposed in all of the Fe3–Fe4 pairs at 2.45 Å, all of the Fe1–Fe4 pairs at 2.46 Å and none of the Fe2–Fe5 pairs at 2.47 Å", "energy_meV_per_magnetic_atom": 185}]}, "ground_state": {"method": "r²SCAN", "program": "dft", "energy_above_hull_meV_per_atom": 2}, "notes_on_the_results": {"notes": ["By their coarse meshes of k-points, the list's energies can be several meV off.", "The polarisation is averaged over about 0.1 eV, and is negative since it favours the minority spin.", "This is the lowest state found from 38 collinear starts. The list's distances and energies, per Fe, are from rougher runs with fewer k-points, on the structure relaxed from parallel spins. With the two compared states relaxed and with the full k-points, the best other state lies 101 meV per Fe higher. The list leaves out further states, from +128 up."]}}